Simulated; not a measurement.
{"formula": "Mg4P6N12S", "space_group": "I-43m", "property": "point defect", "of": {"defect": "S on N's site"}, "method": {"name": "r²SCAN supercell at one k-point, searched from several starting structures in PBEsol, corrected for its size, and set against HSE06's band edges", "program": "VASP 6.6.1, with our DFT code for the band edges and the permittivity, and pydefect 0.10.1 for the correction", "known_error": "This sort of defect wasn't checked systematically, but donors' levels deeper than 0.1 eV were 0.4 eV from measured ones on average, and anion vacancies' 0.6 eV; formation energies were 0.5 eV off for Schottky and Frenkel pairs, nearly all in halides, and a like calculation of neutral oxygen vacancies was 0.8 eV off."}, "notes": ["Charges from +1 to −1 were calculated, in a supercell of 92 atoms whose images lie 11.7 Å apart. There, at one mean-value k-point, away from Γ, VASP relaxed eleven defect structures with PBEsol, and then, with r²SCAN, the best at each charge that the defect held. A relaxation stops, often at its first step in the second functional, once it is predicted to gain under 4 meV more in the first or 8 meV in the second, and that gain is counted. One that runs out of steps may have up to 50 meV left. The size correction (after Kumagai and Oba) uses a static permittivity of 7.4.", "The remaining notes are on the crystal's structure and ground state.", "The gap in r²SCAN is typically 20 to 30% too narrow, by our tests."], "caution": "Some of these results are doubtful; see the notes after them.", "values": {"host_band_gap_eV": 6.35, "stable_charges": [1, -1], "transition_levels": [{"charges": "+1/-1", "above_valence_band_eV": 4.38, "below_conduction_band_eV": 1.97}], "formation_energy_with_fermi_level_at_valence_band_top_eV": {"+1": -0.64, "0": 4.24, "-1": 8.13}, "formation_energy_with_fermi_level_in_mid_gap_eV": 2.54, "growth_for_these_energies": {"favours_the_defect": "most", "chemical_potentials_from_elements_at_0_K_eV": {"S": -0.76, "N": -1.03}, "in_equilibrium_with": ["N₂ gas at 1000 K and 1 bar", "elemental P", "solid MgS from the Materials Project"]}, "opposite_growth": {"chemical_potentials_from_elements_at_0_K_eV": {"S": -3.62, "N": -1.03}, "in_equilibrium_with": ["N₂ gas at 1000 K and 1 bar", "solid MgP₄ from the Materials Project", "solid Mg₂PN₃ from the Materials Project"], "adds_to_formation_energy_eV": 2.86}, "capture_of_a_carrier": {"charge_before": -1, "captures": "hole", "zero_phonon_line_eV": 3.9, "relaxation_energy_eV": 1.33, "mean_phonon_energy_meV": 75, "huang_rhys_factor": null, "classical_barrier_to_nonradiative_capture_eV": 1.23, "emission_peak_if_radiative_eV": 2.56, "emission_width_at_300_K_eV": 0.79}}, "structure": {"cell": {"a": 8.285}, "sites": [["Mg", "8c", 0.1713, 0.1713, 0.1713], ["P", "12d", 0.25, 0.5, 0], ["N", "24g", 0.1428, 0.1428, 0.4173], ["S", "2a", 0, 0, 0]], "relaxed_in": "r²SCAN", "starting_structure": "a measured one from the Crystallography Open Database"}, "ground_state": {"method": "r²SCAN", "program": "our DFT code", "energy_above_hull_meV_per_atom": 0, "magnetic_order": "none"}, "notes_on_the_results": {"notes": ["Aligned by the mean electrostatic potential, HSE06's valence-band top lies 0.66 eV below r²SCAN's, and its conduction-band bottom 0.17 eV above r²SCAN's, whose gap is 5.52 eV with the supercell's settings. Unless it is said below, a deep level stays put while those edges move, so its depth changes by that edge's shift.", "The level (+1/−1) takes more than one electron at once (negative U), and there the charge 0 lies 0.49 eV higher.", "At a charge of +1, it has 2 P at 2.05 Å and 1 Mg at 2.46 Å, where N had 2 P at 1.63 Å and 1 Mg at 2.07 Å, and lies 0.4 Å off the site, and one Mg atom has moved 0.7 Å away from the defect's site. At a charge of −1, it has 1 P at 1.94 Å and 1 Mg at 2.34 Å, where N had 2 P at 1.63 Å and 1 Mg at 2.07 Å (of which 1 P is now 2.95 Å away), and one P atom has moved 1.3 Å away from the defect's site.", "At a charge of −1 the defect can capture a hole from the valence-band top, which frees 3.90 eV. The atoms then move, by 8.2 amu^½ Å in mass-weighted distance, and give 1.33 eV to phonons, so the emission peaks at 2.56 eV. Of that relaxation, 0.22 eV is the correction for the cell's size, mostly for the ions' polarisation beyond it. The motion and its forces are only those within the cell. By the forces that set off that motion, the phonons' mean energy is 75 meV, and so the Huang–Rhys factor is 18. That makes the band 0.74 eV wide at half its height in the cold, and 0.79 eV at 300 K. The two states' parabolas cross 1.2 eV up, which is the classical barrier to capture without light. Any error in HSE06's gap passes into these energies. This capture is at the level (0/−1), 3.90 eV above the valence-band top and 2.46 eV below the conduction-band bottom. That isn't among the levels above, since the state at a charge of 0 misses being stable by 0.49 eV where it comes nearest. In that state, with one unpaired electron and 69% of the atoms' spin on one P and one S, it has 2 P at 2.03 to 2.29 Å and 2 Mg at 2.39 to 2.71 Å, where N had 2 P at 1.63 Å and 1 Mg at 2.07 Å, and lies 0.8 Å off the site. Stiff modes rule the phonons' mean energy, and far softer ones the atoms' motion, so that Huang–Rhys factor can't be trusted. The hole is taken from its band's edge, though by this method it first traps itself in this crystal, by 0.41 eV, which would lower the zero-phonon line by as much. In our tests in GaN, this method's emission peaks were 0.15 to 0.9 eV too low.", "N₂ is taken as no richer than at 1000 K and 1 bar, and all else is at 0 K. With the Fermi level less than 0.64 eV above the valence-band top its energy is below zero, so it would form until it had pushed the Fermi level back.", "Only the nearest neighbours are listed, so longer bonds may be left out. HSE06 often makes so wide a gap too narrow, by a few tenths of an eV or, in the widest, by over 2 eV, so levels may lie further from one edge or both than is given, and one just inside the true gap may be missed. The edges' error also passes into the formation energies of charged states, and of those with a shallow or localised carrier."]}, "run_times": {"this_property": ["Our DFT code, r²SCAN single point (23 atoms, 32 k-points): 11 s on 4 vCPUs (AMD EPYC).", "Our DFT code, HSE06 single point with band energies (23 atoms, 3×3×3 k-mesh, bands at 2 k-points): 33 s on 16 vCPUs (AMD EPYC).", "Our DFT code, r²SCAN single point with band energies (23 atoms, 4×4×4 k-mesh, bands at 4 k-points): 13 s on 4 vCPUs (AMD EPYC).", "Our DFT code, r²SCAN DFPT Γ-point phonons, permittivity and Born charges with their ground state (23 atoms, 32 k-points, further k-points of its own for the field's response): 92 s on 16 vCPUs (Intel Xeon).", "pydefect, finite-size charge corrections, 11 runs: 2 to 4 s each on 4 vCPUs, summing to 28 s.", "Its runs, timed or not, include those on the perfect crystal, and any on an element, but not those behind its hull of competing phases."]}}